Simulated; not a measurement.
{"formula": "Ba2BiFeO6", "space_group": "Fm-3m", "property": "band gap and magnetic moments under pressure", "method": {"name": "r²SCAN+U (U = 2.5 eV on Fe), from cells of slightly less and more volume with the shape and atoms relaxed, at 0 K", "program": "dft", "known_error": "In our tests of r²SCAN on nine mostly stiff crystals without moments, the gap's dE/d ln V was on average 1.0 eV from the measured one and its dE/dP 7 meV per GPa, though a soft crystal's error per GPa can be many times that, and those tests say nothing of a magnet's slopes."}, "notes": ["The slopes leave out spin–orbit coupling, which can change them.", "The remaining notes are on the crystal's structure and ground state.", "In our tests on oxides, the gap in r²SCAN with a U missed measured ones by 0.5 eV on average, and was about as often too wide as too narrow.", "r²SCAN+U can choose the wrong magnetic order, or give one to a crystal that really has none."], "caution": "The crystal's structure or ground state is in some doubt; see the notes after the results.", "values": {"gap_slope_with_pressure_meV_per_GPa": 25.5, "gap_slope_with_log_volume_eV": -3.6, "least_direct_gap_slope_with_log_volume_eV": -3.6, "log_moment_slope_with_log_volume": 0.02, "hydrostatic_bulk_modulus_GPa": 141}, "structure": {"cell": {"a": 8.266}, "sites": [["Ba", "8c", 0.25, 0.25, 0.25], ["Bi", "4a", 0, 0, 0], ["Fe", "4b", 0.5, 0.5, 0.5], ["O", "24e", 0.2554, 0, 0]], "relaxed_in": "r²SCAN+U (U = 2.5 eV on Fe)", "starting_structure": "a calculated one from the Alexandria database"}, "ground_state": {"method": "r²SCAN+U", "program": "dft", "energy_above_hull_meV_per_atom": 0, "band_gap_eV": 0.44, "band_gap_with_spin_orbit_eV": 0.47, "magnetic_order": "antiferromagnetic"}, "notes_on_the_results": {"notes": ["With 2% less and more volume (steps of 0.02 in ln V), and the shape and atoms relaxed, in the same magnetic order, the pressure changes by +2.96 and −2.69 GPa, which is a bulk modulus of 141 GPa.", "The r²SCAN+U gap changes by +72 meV when squeezed and by −72 meV when stretched, so dE/d ln V is −3.60 eV and dE/dP is 25.5 meV per GPa.", "The gap stays direct, so the least direct gap has nearly the same slope.", "The integral of the spin density's size, which is 0.47 μB per atom, changes by −0.05% when squeezed and by +0.05% when stretched, so d ln m/d ln V is 0.02.", "The remaining notes are on the crystal's structure and ground state.", "In its magnetic order, a distortion strains the crystal by up to 0.2%, which is averaged out in the structure that is given."]}, "run_times": {"this_property": ["r²SCAN+U relaxation in a fixed cell, 5 runs (20 atoms, 150 k-points, spin-polarised): from 15 s (1 step) to 21 s (3 steps) on 16 vCPUs (AMD EPYC), summing to 88 s.", "r²SCAN+U single point with band energies, 3 runs (20 atoms, 150 k-points, spin-polarised): from 10 s (bands at 15 k-points) to 13 s (bands at 16 k-points) on 16 vCPUs (AMD EPYC), summing to 35 s.", "Together these used 33 vCPU-minutes."]}}